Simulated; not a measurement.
{"formula": "Fe0.25Pb0.75Pt3", "space_group": "Pm-3m", "property": "random alloy", "of": {"alloy": "Fe1-xPbxPt3", "x": 0.75}, "method": {"name": "r²SCAN on a special quasirandom cell of 64 atoms, at 0 K and without the entropy of mixing", "program": "The DFT code, and icet 4.0 for the arrangement", "known_error": "We have no test on such alloys, and in our tests on eight alloys of two metals, the mixing energy missed the measured or fitted one by 17 meV per atom on average, and by 48 in Cu–Au."}, "notes": ["In our tests on metals, r²SCAN made strong magnets' moments 14% too large on average, and gave moments to many that have no magnetic order, which can also shift a mixing energy.", "Spin–orbit coupling is left out, though it is strong on Pt, and can change or remove the moments, and with them the order and any gap.", "The cell holds only 4 Fe atoms, so it is a rough stand-in for a random alloy.", "The distances are means over each shared site's 12 nearest atoms.", "The formation energy is relative to fcc Pb, ferromagnetic bcc Fe and fcc Pt.", "r²SCAN puts the magnetic metals Cr, Fe and Co too low in energy beside many of their compounds, so one that has been made can seem unstable, most of all where that element is among its competing phases. In our tests, the formation energies of CoSb, Co₂P, Zr₂Co, HfCo₂, FeGe, FeSi and Cr₃Si lay about 0.1 to 0.2 eV per atom above measured ones, but those of Pt's alloys with Cr or Fe (CrPt₃, FePt, FePt₃ and Fe₃Pt) lay about as far below."], "structure": {"cell": {"a": 4.048}, "sites": [[{"Fe": 0.25, "Pb": 0.75}, "1a", 0, 0, 0], ["Pt", "3c", 0, 0.5, 0.5]], "relaxed_in": "r²SCAN", "starting_structure": "one between the relaxed FePt3 and Pt3Pb, both begun in the structure of FePt3, which is a measured one from the Crystallography Open Database"}, "values": {"mixing_energy_meV_per_atom": 13.2, "interaction_parameter_eV_per_shared_site": 0.282, "formation_energy_eV_per_atom": -0.15, "net_spin_moment_μB_per_atom": null, "mean_sizes_of_spin_moments_in_atomic_spheres_μB": {"Fe": 3.72, "Pt": 0.09}, "density_g_per_cm3": 18.89, "volume_Å3_per_atom": 16.58, "volume_above_vegards_law_percent": 0.5, "mean_nearest_neighbour_distances_Å": {"Fe–Pt": 2.78, "Pb–Pt": 2.89}}, "ground_state": {"method": "r²SCAN", "program": "dft", "energy_above_hull_meV_per_atom": 60}, "notes_on_the_results": {"notes": ["Among measured and predicted phases the hull is of FePt8 (I4/mmm), PtPb (P6_3/mmc) and Pt16Pb7 (I-42m), and lies 47 meV per atom below the end members in this structure, from which the mixing energy is taken.", "The mixing energy takes the end members on the cell's own k-points, and would be 13.2 meV per atom with them on their usual meshes. In our tests on small cells of metals, the k-points left errors of up to 4 meV per atom in the mixing energy.", "The cell's spins were started in the antiferromagnetic order that was found for FePt3. No other start was tried, so a lower state may exist, and a real alloy's spins may be disordered. The mixing energy is taken from each end member's own lowest state, which for Pt3Pb has no moments.", "The cell's net moment of 0.17 μB per atom doesn't count as a value, since it depends on how this one arrangement shares the atoms between the two directions of spin.", "The structure is the supercell's average, in FePt3's symmetry, and the atoms lie up to 0.15 Å from its sites. A learned potential took the relaxation's first steps, and DFT finished it."]}, "run_times": {"this_property": ["r²SCAN single point, 9 runs: from 4 s (4 atoms, 686 k-points, light settings) to 11 s (8 atoms, 432 k-points, spin-polarised, light settings) on 4 vCPUs, summing to 79 s.", "r²SCAN single point, 3 runs (spin-polarised): from 13 s (16 atoms, 256 k-points, light settings) to 81 s (16 atoms, 864 k-points) on 16 vCPUs, summing to 2.0 min.", "r²SCAN relaxation (4 atoms, 686 k-points, spin-polarised, 5 steps): 7 s on 4 vCPUs (AMD EPYC).", "r²SCAN relaxation, 3 runs (spin-polarised, 5 steps): from 15 s (4 atoms, 3,456 k-points) to 44 s (8 atoms, 300 k-points) on 16 vCPUs, summing to 90 s.", "r²SCAN single point (4 atoms, 686 k-points, spin-polarised, light settings): 10 s on 4 vCPUs (AMD EPYC).", "r²SCAN single point with band energies (8 atoms, 1,728 k-points, bands at 175 k-points, spin-polarised): 30 s on 16 vCPUs (AMD EPYC).", "r²SCAN single point with density of states (8 atoms, 144 k-points, 1,152-point k-mesh for the density of states, spin-polarised): 19 s on 4 vCPUs (AMD EPYC).", "r²SCAN+SOC single point with density of states (8 atoms, 144 k-points, 1,152-point k-mesh for the density of states): 2.0 min on 16 vCPUs (Intel Xeon).", "The learned potential PET-MAD, first guess at the structure, which DFT may not use (4 atoms): 10 s on 4 vCPUs (AMD EPYC).", "r²SCAN single point, 6 runs: from 5 s (4 atoms, 686 k-points, light settings) to 37 s (8 atoms, 864 k-points, spin-polarised) on 4 vCPUs (AMD EPYC), summing to 70 s.", "r²SCAN single point (64 atoms, 108 k-points, spin-polarised): 13 min on 16 vCPUs (AMD EPYC).", "r²SCAN relaxation, 2 runs (4 atoms): 7 s (9×9×9 k-mesh, 5 steps) and 11 s (3,456 k-points, 2 steps) on 4 vCPUs (AMD EPYC).", "r²SCAN relaxation (64 atoms, 60 k-points, spin-polarised, 4 steps): 6.4 min on 32 vCPUs (AMD EPYC).", "r²SCAN single point with band energies, 3 runs (4 atoms, 686 k-points): from 5 s (bands at 5 k-points) to 13 s (bands at 385 k-points) on 4 vCPUs (AMD EPYC), summing to 27 s.", "The learned potential PET-OMat, relaxations of the shaken end members, with the choice of their supercell (64 atoms): 21 s on 4 vCPUs (AMD EPYC).", "icet and the learned potential PET-OMat, search for a special quasirandom structure, and its relaxation to start DFT from (64 atoms): 22 s on 4 vCPUs (AMD EPYC).", "Together these used 8.7 vCPU-hours.", "Of these, the runs added for a random alloy's supercell (methods run: r²SCAN, a learned potential) used 8.1 vCPU-hours.", "A calculation may also rest on runs that weren't added for it.", "Its runs, timed or not, include those on its pure end members."]}}